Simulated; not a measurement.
{"formula": "CuAsF5", "space_group": "C2/c", "property": "band gap and magnetic moments under pressure", "method": {"name": "r²SCAN+rVV10, from cells of slightly less and more volume with the shape and atoms relaxed, at 0 K", "program": "dft", "known_error": "In our tests of r²SCAN on nine mostly stiff crystals without moments, the gap's dE/d ln V was on average 1.0 eV from the measured one and its dE/dP 7 meV per GPa, though a soft crystal's error per GPa can be many times that, and those tests say nothing of a magnet's slopes."}, "notes": ["Its molecules, chains or layers are only weakly bound to one another, so the modulus, and any slope per GPa, is rough.", "The remaining notes are on the crystal's structure and ground state.", "Without a U, the gap in r²SCAN+rVV10 of a compound with moments on an open d shell can be several times too narrow.", "r²SCAN+rVV10 can choose the wrong magnetic order, or give one to a crystal that really has none."], "structure": {"cell": {"a": 6.682, "b": 7.729, "c": 7.193, "beta": 100.56}, "sites": [["Cu", "4a", 0, 0, 0], ["As", "4e", 0, 0.4385, 0.25], ["F", "4e", 0, 0.9343, 0.25], ["F", "8f", 0.1197, 0.2794, 0.1366], ["F", "8f", 0.2245, 0.4204, 0.4745]], "relaxed_in": "r²SCAN+rVV10", "starting_structure": "a calculated one from the Alexandria database"}, "values": {"gap_slope_with_pressure_meV_per_GPa": -69.4, "gap_slope_with_log_volume_eV": 1.73, "least_direct_gap_slope_with_log_volume_eV": 1.55, "log_moment_slope_with_log_volume": -0.05, "hydrostatic_bulk_modulus_GPa": 24.9}, "ground_state": {"method": "r²SCAN+rVV10", "program": "dft", "energy_above_hull_meV_per_atom": 59, "band_gap_eV": 1.93, "magnetic_order": "antiferromagnetic"}, "notes_on_the_results": {"notes": ["With 2% less and more volume (steps of 0.02 in ln V), and the shape and atoms relaxed, in the same magnetic order, the pressure changes by +0.53 and −0.46 GPa, which is a bulk modulus of 24.9 GPa. Each 1% of volume changes a by 0.24%, b by 0.59% and c by 0.22%, and the angles too.", "The r²SCAN+rVV10 gap changes by −36 meV when squeezed and by +34 meV when stretched, so dE/d ln V is 1.73 eV and dE/dP is −69.4 meV per GPa.", "The least direct gap changes by −32 meV when squeezed and by +30 meV when stretched, so its dE/d ln V is 1.55 eV and its dE/dP is −62.1 meV per GPa.", "The integral of the spin density's size, which is 0.14 μB per atom, changes by +0.08% when squeezed and by −0.11% when stretched, so d ln m/d ln V is −0.05."]}, "run_times": {"this_property": ["r²SCAN+rVV10 relaxation in a fixed cell, 9 runs (14 atoms, 240 k-points, spin-polarised): from 25 s (2 steps) to 57 s (6 steps) on 16 vCPUs (AMD EPYC), summing to 5.4 min.", "r²SCAN+rVV10 single point with band energies, 3 runs (14 atoms, 240 k-points, bands at 86 k-points, spin-polarised): 18 to 27 s each on 16 vCPUs (AMD EPYC), summing to 64 s.", "Together these used 1.7 vCPU-hours."]}}